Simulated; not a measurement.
{"formula": "W", "space_group": "Im-3m", "property": "relaxed structure and ground state", "method": {"name": "MS2", "program": "VASP 6.6.1", "in_general": "The crystal is relaxed with density functional theory in VASP, a plane-wave PAW code, using MS2, a meta-GGA functional, with spin. DFT starts from a learned potential's guess (PET-MAD or PET-OMat) where that lies near the starting structure, and from the starting structure too where the guess goes far. A few collinear magnetic orders are tried wherever a moment survives, and the relaxation keeps the starting symmetry unless such an order lowers it. All this is at 0 K, for perfectly ordered crystals, without zero-point energy, spin–orbit coupling, a Hubbard U or long-range dispersion forces. VASP gives the energies, forces and stresses, and our own optimiser moves the atoms and the cell, with the stress corrected for the finite cutoff. In our tests, runs on one structure settled in states up to 0.17 eV per atom apart, and volumes were up to 8% too small."}, "structure": {"cell": {"a": 3.148}, "sites": [["W", "2a", 0, 0, 0]], "relaxed_in": "MS2", "starting_structure": "a measured one from the Crystallography Open Database", "before_relaxation": {"space_group": "Im-3m", "cell": {"a": 3.165}, "sites": [["W", "2a", 0, 0, 0]]}}, "values": {"volume_Å3_per_atom": 15.6, "density_g_per_cm3": 19.56, "formation_energy_eV_per_atom": 0.0, "band_gap_eV": 0.0, "magnetic_order": "none"}, "measured": ["Measured at 298 K: a = 3.165 Å (Dubrovinsky and Saxena, Physics and Chemistry of Minerals, 1997; COD 9006486). The relaxed volume is 1.6% smaller."], "notes_on_the_results": {"notes": ["Relaxed W: space group Im-3m, 1 atom in the primitive cell, 15.60 Å³ per atom, 19.56 g/cm³", "Neighbours: W has 14 W (8 at 2.73 and 6 at 3.15 Å).", "Formation energy: 0.000 eV per atom, from bcc W (space group Im-3m).", "Magnetism: no moments. No lower state came from starting with parallel spins.", "Band gap (MS2): none, so it is a metal. The density of states at the Fermi level, averaged over about 0.1 eV, is 0.42 per eV per atom."]}, "run_times": {"this_calculation": ["VASP, MS2 single point, 3 runs (1 atom, light settings): from 12 s (14×14×14 k-mesh) to 30 s (14×14×14 k-mesh, spin-polarised) on 4 vCPUs (AMD EPYC), summing to 62 s.", "The learned potential PET-OMat, finite-difference Hessian to precondition DFT's relaxation, 2 runs (1 atom): 6 to 9 s each on 4 vCPUs (AMD EPYC).", "VASP, MS2 relaxation, 2 runs (1 atom): 26 s (15×15×15 k-mesh, 2 steps) and 49 s (20×20×20 k-mesh, 3 steps) on 4 vCPUs (Intel Xeon).", "VASP, MS2 single point with band energies (1 atom, 14×14×14 k-mesh, bands at 232 k-points): 28 s on 4 vCPUs (Intel Xeon).", "Together these used 12 vCPU-minutes."]}}